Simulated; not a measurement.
{"step": "SiH2Br* → SiH2* + Br*", "face": "ScSi(010)", "about": "Part of a network of reactions for the thermal atomic layer deposition of ScSi on itself. The slab was cut from the crystal at rev-vdW-DF2's lattice (a = 3.975, b = 9.870, c = 3.658 Å), and is 7.6 Å thick, with its lowest 50% of atoms held and Sc and Si outermost. In rev-vdW-DF2 it had the lowest surface energy of 26 endings of 9 low-index faces that aren't polar, each in its smallest cell, at chemical potentials midway between those of the film's equilibria with its two neighbouring solids. In rev-vdW-DF2's tests of this slab with Cl, CO and an adatom, a finer k-mesh than the energies' moved an energy of adsorption by up to 0.01 eV (0.6%), a wider cell (where the site was the same) by 0.007 eV (0.3%), and more held layers by 0.02 eV (1.1%), where the percentages are of those energies' mean size. Its low work function can bring the program's warning of density in the vacuum, but 7.5 Å more vacuum moved the energies of HN(CH₃)₂, CH₃ and Br by at most 0.001 eV (0.1% of their binding).", "method": "Plane-wave PAW DFT in our DFT code. rev-vdW-DF2 made the structures and vibrations, from starts that learned potentials proposed, and r²SCAN+rVV10, optB88-vdW and RPBE are single points on those structures. optB88-vdW is close kin to rev-vdW-DF2, so their agreement shows little, and RPBE has no dispersion, so it binds large fragments too weakly. A star marks what is adsorbed. Each fragment is alone in its cell on a clean face, where a film that grows is crowded and rough. Energies are electronic, with no zero-point energy unless they say so. The slab is Sc32Si32, with its lowest 32 atoms held, in a cell of 1.16 nm² by 25 Å, with a dipole correction. Its k-mesh is 2×2 shifted for structures and 3×3 for energies, which are extrapolated from a Gaussian smearing of 0.2 eV. Each energy had a search for lower electronic states. rev-vdW-DF2's also tested for a magnet, and the other methods have spin only where it found one. Wavenumbers are with the slab held still, so by the reduced mass the stretch of a bond to one of its atoms is too low, by up to about half where that atom is much the lighter. Reactants and products are each at their lowest found, and apart, from runs that aren't among those timed here. Atoms count as bonded within 1.22 times the sum of their covalent radii plus 0.1 Å, and hollows of different stacking aren't told apart.", "search": "The learned potential PET-MAD began 18 scans and 40 guesses with the bonds half made, and refined the lowest, which it also tried at 24 other places. Another learned potential climbed from 32 copies of the lowest tops. A second search began from a low pose of SiH2Br* that DFT had relaxed, and DFT also tried pulling that apart. DFT tried 4 of the lowest paths, and a lower one may exist. Moves between sites and conformers are taken to be faster than the step. One calculator jumped between all these structures, which is the likely cause of any warning on its trajectory's energy.", "known_errors": ["Against 15 barriers of small molecules on Ru, Rh, Ir and NiAl, derived from measurements (three are those of functionals that match molecular beams, one of them RPBE), the mean absolute error was 0.41 eV (46% of the mean size) in rev-vdW-DF2, 0.50 (55%) in r²SCAN+rVV10, 0.35 (39%) in optB88-vdW and 0.16 (18%) in RPBE. On average rev-vdW-DF2 put the 7 from the gas 0.56 eV (77%) too low, the 5 splittings on the surface 0.29 eV (31%) too low and the 3 recombinations 0.28 eV (22%) too high. In rev-vdW-DF2, 29 differences between them of over 0.2 eV (0.87 on average) were 58% off, and 86% had the right sign. So rev-vdW-DF2 missed our pass mark (0.2 eV and 25%, with differences under 50% off and 85% right in sign). RPBE met it. Trends between faces are barely tested. No measured case had a halogen, a precursor or a large ligand, or was on Mo or a silicide.", "A random 162 steps were searched again on PET-MAD alone, about three times as hard and from another seed. In rev-vdW-DF2 its top was over 0.1 eV lower (about 14% of a typical barrier) in 24, and that much higher in 11. Only 10 of the lower ones were converged saddles that lead to the products, and those were at most 0.5 eV lower.", "As a test of the program alone, VASP made r²SCAN+rVV10 single points on the same structures for 1099 steps of smaller fragments without spin. Its barriers differed from our DFT code's by a mean 0.004 eV (0.6% of their mean size), and by at most 0.03."], "outcome": "In DFT a rough band between a minimum of the reactants and one of the products showed no saddle above both, so the top is the highest minimum on it.", "top_above_the_reactants_eV": {"rev-vdW-DF2": 0.0, "r²SCAN+rVV10": 0.0, "optB88-vdW": 0.0, "RPBE": 0.0, "range": "0.00 eV, of values near zero (0.00 eV without RPBE)"}, "reaction_energy_eV": {"rev-vdW-DF2": -0.71, "r²SCAN+rVV10": -0.82, "optB88-vdW": -0.71, "RPBE": -0.83, "range": "0.12 eV, 16% of their mean size (0.11 eV without RPBE)", "signs": "agree"}, "rates": {"about": "By transition-state theory, at kT/h over the highest in free energy of the top and the two sides, with no tunnelling, diffusion or count of equivalent paths. Where two fragments meet, a constant is per site, and is to be multiplied by both coverages. The adsorbate's atoms vibrate harmonically on a rigid slab, with imaginary modes and those under 50 cm⁻¹ raised to that, which understates the entropy of what is loosely bound.", "°C": [200, 300, 400], "forward": "In every method its free energy only falls, so it's at the theory's ceiling of kT/h, about 1e13 per s.", "backward": {"rev-vdW-DF2_zero_point_change_to_the_top_eV": 0.06, "rev-vdW-DF2_prefactor_over_the_top_at_300_°C_per_s": "2.7e+13", "log10_rate_constant_per_s": {"rev-vdW-DF2": [5.1, 6.6, 7.7], "r²SCAN+rVV10": [3.9, 5.6, 6.9], "optB88-vdW": [5.1, 6.6, 7.7], "RPBE": [3.9, 5.6, 6.8], "range": [1.2, 1.0, 0.9], "range_without_RPBE": [1.2, 1.0, 0.8]}}}, "in_rev-vdW-DF2": {"apart": {"SiH2Br*": "Si to 2 Sc and 1 Si; H to 1 Sc; Br to 2 Sc", "Br*": "Br to 2 Sc", "SiH2*": "Si to 4 Sc and 1 Si; H to 2 Sc (×2)"}, "along_the_path": {"before": {"eV_against_the_top_on_the_structures_mesh": 0.0, "parting_Si1–Br4_Å": 3.05, "bonded": "Si to 3 Sc and 1 Si; H to 1 Sc; Br to 2 Sc"}, "top": {"eV_against_the_top_on_the_structures_mesh": 0.0, "parting_Si1–Br4_Å": 3.05, "bonded": "Si to 3 Sc and 1 Si; H to 1 Sc; Br to 2 Sc"}, "after": {"eV_against_the_top_on_the_structures_mesh": -0.68, "parting_Si1–Br4_Å": 4.53, "bonded": "Si to 3 Sc and 1 Si; H to 1 Sc; Br to 2 Sc"}}, "at_the_top": {"bonds_to_the_slab_Å": {"Si1–Si(s)": [2.48], "Si1–Sc(s)": [2.76, 3.06, 3.32], "H3–Sc(s)": [2.03], "Br4–Sc(s)": [2.7, 3.07]}, "own_bonds_Å": {"Si1–H2": 1.55, "Si1–H3": 1.64}, "bader_charge_e": -1.26, "bader_charges_e": {"Si1": 0.81, "H2": -0.67, "H3": -0.69, "Br4": -0.71}, "work_function_eV": {"clean": 2.93, "with_it": 3.67}, "d_band_centre_of_the_bonded_atoms_when_clean_eV": 1.38, "largest_move_of_a_slab_atom_Å": 0.21, "wavenumbers_cm-1": "21 58 122 128 174 227 400 531 660 1150 1488 1798", "structure_Å": "Si1 0.00 0.00 1.81; H2 1.19 0.97 2.06; H3 1.16 -1.07 1.40; Br4 -1.69 2.46 2.40; Si(s) -0.17 0.59 -0.59; Sc(s) 0.07 -2.11 0.03; Sc(s) -2.81 0.66 0.17; Sc(s) 2.47 0.52 0.10; Sc(s) -0.49 3.26 0.12"}}, "notes": ["Another path has a saddle in rev-vdW-DF2, at +0.76 eV from this top."], "doubts": ["Some of these results are doubtful; see the notes after them."], "notes_on_the_results": {"doubts": ["SiH2Br* is 0.57 eV higher in rev-vdW-DF2 in the lowest pose found with no bond past the usual limit."]}, "run_times": ["a search for a fragment's poses with the learned potential PET-MAD (68 atoms): 145 s on 16 vCPUs (AMD EPYC).", "a search for a step's saddles with the learned potential PET-MAD, 2 runs (68 atoms): 544 s each on 16 vCPUs (AMD EPYC, Intel Xeon).", "rev-vdW-DF2 search for a saddle and its ends in our DFT code, with the learned potential PET-MAD choosing the steps, 4 runs (68 atoms): 347 to 1,321 s each on 16 vCPUs (AMD EPYC, Intel Xeon).", "rev-vdW-DF2 relaxation of a slab in our DFT code (64 atoms): 66 s on 16 vCPUs (Intel Xeon).", "rev-vdW-DF2 single point on a slab in our DFT code, with a search for lower electronic states, 3 runs (64 to 68 atoms): 26 to 242 s each on 16 vCPUs (AMD EPYC, Intel Xeon).", "r²SCAN+rVV10 single point on a slab in our DFT code, with a search for lower electronic states, 2 runs (64 to 68 atoms): 99 to 135 s each on 16 vCPUs (AMD EPYC).", "optB88-vdW single point on a slab in our DFT code, with a search for lower electronic states, 2 runs (64 to 68 atoms): 34 to 38 s each on 16 vCPUs (AMD EPYC).", "RPBE single point on a slab in our DFT code, with a search for lower electronic states, 2 runs (64 to 68 atoms): 48 to 49 s each on 16 vCPUs (AMD EPYC, Intel Xeon).", "searches for saddles and their ends with a learned potential, and not DFT (68 atoms): 27 s on one shared H100.", "rev-vdW-DF2 force constants of an adsorbate by finite differences in our DFT code (68 atoms): 472 s on 16 vCPUs (Intel Xeon)."]}